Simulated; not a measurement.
{"material": "amorphous SiO₂/largely crystalline HfO₂ with an oxide layer of 75% Y and 25% Gd", "family": "dipole layers between amorphous silica and largely crystalline hafnia", "design": {"dopant": "Y", "codopant": "Gd", "share": 25}, "added_cations_1e14_per_cm2": {"Gd": 1.81, "Y": 5.44}, "method": "Learned potentials made this structure. NEP89 quenched the two films, and PET-MAD relaxed them, and then, with every mass set to 25 u, melted the middle of the stack at 5000 K, held it at 3200 K for 4.5 ps, cooled it to 1400 K in 9 ps and then to 100 K, and relaxed it. r²SCAN in VASP at 420 eV (PAW, Γ point, dipole correction) then relaxed it for up to 12 steps, towards 0.12 eV/Å. Atoms tagged 0 stayed where the potentials put them, and those tagged 2 moved as one body. A threshold shift is the vacuum step of a blank, which is the same stack with a layer of HfO₂, less this stack's. The learned potential is poor for open 4f shells, so it melted Y in place of Gd, and only the DFT relaxation tells the two apart. There Gd is trivalent, with its 4f electrons held in the core, so their levels are left out of the gap. Our DFT code has no PAW file of Eu, Gd or Yb with 4f in the core, so VASP calculated these cells. The undoped ones are our DFT code's.", "check_against_measurements": "This method missed its check: for six elements, differences between mean shifts were 0.32 V off, where 0.25 was allowed and predicting no change gives 0.44. That supports a large change's direction, and not its size. The other quantities are unchecked. Measured with Gd alone, in other stacks: about −0.35 V from a cap of unknown dose, though +0.11 V without the gate's silicon overlayer (Caraveo-Frescas et al., Applied Physics Letters, 2012). Measured with Y alone, in other stacks: −0.14 V for 0.1 nm of its oxide, and −0.22 V for 0.7 nm (Zheng et al., IEEE Transactions on Electron Devices, 2022).", "limits": "There is no silicon channel, gate metal or fixed charge, and the layer was put at the interface by hand. The potentials have no explicit long-range electrostatics. PET-MAD's energies favour large dipoles more than r²SCAN's do, so it probably exaggerates differences between layers. The slab's free faces can set its gap. The melt's height is fixed by an assumed volume for each oxide, which the added thickness mostly repeats.", "note": "This is one small glass. Its step scatters from glass to glass by 0.6 to 1.2 V, depending on the layer, so only the mean of many is a prediction. A state's shares are of its weight inside VASP's PAW spheres, and another division would give other shares.", "zero_of_the_shifts": "The blank only adds HfO₂ to HfO₂, which should shift nothing, yet its vacuum step lies 0.26 ± 0.05 V from that of the stack with no layer, for an unknown cause. So the zero of these shifts is unsure by about that much, and those from the blank were mostly more negative than the measured ones.", "threshold_shift_of_all_cells_V": {"mean": -0.417, "standard_error": 0.066, "cells": 128, "mean_from_the_stack_with_no_layer": -0.152}, "r2SCAN": {"vacuum_step_hafnia_less_silica_eV": -1.139, "slab_gap_eV": 4.479, "highest_filled_state_shares": {"Si": 0.0, "O": 0.91, "Hf": 0.05, "Y": 0.02, "Gd": 0.01}, "lowest_empty_state_shares": {"Si": 0.0, "O": 0.15, "Hf": 0.83, "Y": 0.01, "Gd": 0.01}, "threshold_shift_V": -0.102, "largest_force_left_eV_per_angstrom": 0.082, "dopants": {"Gd": {"effective_coordination_number": 4.83, "oxygen_bond_angstrom": 2.246, "share_of_its_oxygens_on_Si": 0.27, "share_of_its_oxygens_on_Hf": 0.73}, "Y": {"effective_coordination_number": 4.92, "oxygen_bond_angstrom": 2.24, "share_of_its_oxygens_on_Si": 0.42, "share_of_its_oxygens_on_Hf": 0.62}}, "Si_O_Si_bridges": 42, "oxygens_on_one_Si": 12, "O_O_bonds": 0}, "structure_from_the_learned_potentials": {"cell_angstrom": [10.5, 10.5, 29.0], "elements": "Si Si O O O O Si Si O Si Si Si O O Si O O O O O Si Si Si O Si Si O O Si Si O Si O O O O O Si Si O O O O O O O O O O O Si O Si O O O Si O O O Si O O O O O O O O Si Si O O O O O Hf Hf Hf O O O Hf O O O O O Hf O Hf O Hf O O O O Hf O O Hf O Hf Hf Hf O O Hf Hf O Hf O O O O O Hf O O O O O Hf Hf Hf O Hf O Hf O O O O O O Hf O O O O O Hf O Hf Y O Y O Y O O O O Y O O Y O Y O O O Gd Gd", "tags": "11101110100010000010101010011111000100001110011001001010010111100110010111211111121212222121212112221222111211222212111221212112221111222222112111111111111111111111", "positions_angstrom": [[9.557, 9.131, 12.927], [8.129, 1.03, 9.053], [1.928, 5.73, 9.44], [2.651, 1.291, 7.063], [8.699, 10.416, 13.29], [10.265, 8.43, 14.213], [4.411, 9.156, 12.299], [8.625, 1.405, 5.953], [6.454, 6.533, 12.136], [2.862, 2.906, 6.993], [1.826, 6.92, 8.346], [10.411, 3.842, 5.904], [6.168, 5.752, 16.692], [6.499, 3.457, 7.227], [7.624, 4.631, 7.271], [4.256, 3.054, 6.072], [7.015, 5.874, 6.447], [8.949, 10.359, 5.531], [6.014, 9.092, 11.865], [7.37, 8.236, 5.405], [0.254, 0.517, 10.942], [3.783, 0.12, 7.1], [2.09, 4.104, 9.54], [3.461, 9.398, 6.069], [7.111, 7.952, 11.561], [7.291, 8.768, 8.611], [8.755, 1.414, 7.597], [10.396, 4.434, 12.039], [0.536, 3.155, 12.868], [6.555, 3.243, 10.894], [0.425, 1.808, 11.931], [6.709, 5.952, 15.213], [2.096, 7.242, 5.2], [6.136, 8.044, 7.721], [7.091, 1.838, 5.467], [5.26, 6.42, 14.515], [9.135, 4.276, 6.816], [0.604, 6.722, 5.687], [6.324, 7.329, 6.258], [3.176, 3.6, 8.452], [2.841, 3.723, 10.949], [0.118, 9.623, 11.77], [7.373, 2.305, 9.794], [7.843, 4.937, 8.834], [9.776, 2.42, 5.322], [7.443, 7.952, 9.984], [1.726, 8.323, 9.191], [1.421, 3.504, 6.487], [3.222, 7.095, 7.523], [7.765, 3.914, 11.724], [3.409, 7.758, 6.045], [8.639, 8.682, 7.652], [5.012, 6.361, 12.892], [4.869, 7.239, 5.536], [4.018, 7.559, 12.578], [10.0, 7.893, 5.422], [8.78, 8.806, 6.004], [1.525, 0.316, 9.95], [7.026, 10.352, 8.859], [5.454, 4.352, 10.326], [4.351, 3.839, 11.436], [7.133, 4.467, 14.694], [0.681, 3.41, 9.369], [5.224, 0.85, 6.876], [3.758, 9.966, 8.561], [4.357, 4.878, 12.73], [4.228, 10.066, 13.574], [0.204, 5.249, 5.067], [0.657, 6.54, 7.305], [2.61, 9.621, 9.68], [5.748, 2.313, 6.355], [9.392, 0.776, 10.042], [5.815, 7.702, 18.333], [5.668, 2.376, 20.321], [7.835, 2.421, 23.928], [8.575, 7.943, 12.275], [9.977, 4.133, 19.848], [4.933, 4.208, 19.847], [4.582, 7.773, 19.927], [3.057, 7.643, 18.41], [0.454, 7.782, 17.705], [2.585, 5.925, 23.921], [10.039, 7.748, 19.54], [10.277, 2.424, 23.871], [8.299, 7.324, 17.495], [7.837, 5.919, 23.923], [2.578, 9.424, 23.925], [10.231, 7.676, 21.914], [8.982, 7.673, 23.5], [8.72, 9.258, 19.279], [6.395, 9.42, 22.4], [1.699, 2.835, 16.304], [8.982, 0.67, 23.503], [6.865, 1.236, 15.41], [7.508, 4.167, 22.111], [6.128, 5.985, 20.31], [0.916, 6.01, 20.138], [3.729, 0.672, 23.501], [4.981, 0.671, 21.916], [7.51, 0.668, 22.114], [1.931, 2.361, 18.299], [4.982, 7.67, 21.914], [3.729, 7.674, 23.498], [3.731, 4.173, 23.502], [9.653, 7.675, 15.997], [8.832, 9.591, 16.377], [2.928, 5.714, 16.554], [1.145, 5.926, 22.394], [7.119, 6.051, 18.546], [8.87, 5.859, 19.579], [6.395, 5.92, 22.399], [7.509, 7.672, 22.112], [4.981, 4.171, 21.918], [10.232, 0.672, 21.915], [6.085, 9.365, 20.336], [10.278, 5.925, 23.868], [2.266, 5.736, 18.532], [0.581, 4.301, 18.087], [3.283, 3.861, 18.69], [2.259, 7.676, 22.106], [2.26, 0.675, 22.109], [3.678, 5.894, 20.004], [6.394, 2.418, 22.401], [7.232, 9.264, 17.604], [1.142, 9.425, 22.395], [10.114, 5.653, 15.389], [5.071, 0.532, 19.728], [10.273, 9.425, 23.87], [1.146, 2.424, 22.397], [2.584, 2.424, 23.926], [8.837, 2.625, 19.642], [4.609, 2.604, 15.888], [0.997, 2.545, 20.16], [3.196, 9.538, 16.597], [5.02, 9.42, 23.868], [8.982, 4.169, 23.498], [5.026, 2.42, 23.874], [5.028, 5.924, 23.874], [7.83, 9.421, 23.933], [2.26, 4.174, 22.111], [0.843, 9.259, 20.112], [10.456, 3.827, 16.09], [10.232, 4.17, 21.912], [2.239, 9.64, 18.372], [6.644, 3.046, 16.546], [6.417, 4.148, 18.515], [8.794, 5.185, 13.41], [6.286, 0.483, 18.12], [3.27, 4.019, 15.148], [3.39, 1.034, 18.546], [3.463, 9.47, 11.035], [5.939, 9.008, 16.091], [7.923, 6.913, 14.813], [4.832, 0.352, 15.485], [9.931, 3.026, 14.142], [3.588, 9.535, 19.924], [9.776, 0.674, 19.712], [0.81, 0.637, 18.09], [9.293, 3.992, 10.044], [8.924, 2.788, 16.611], [1.926, 3.454, 13.584], [5.325, 2.536, 11.798], [8.859, 0.931, 15.12], [4.278, 7.613, 16.495]]}, "structure_after_r2SCAN": {"cell_angstrom": [10.5, 10.5, 29.0], "elements": "Si Si O O O O Si Si O Si Si Si O O Si O O O O O Si Si Si O Si Si O O Si Si O Si O O O O O Si Si O O O O O O O O O O O Si O Si O O O Si O O O Si O O O O O O O O Si Si O O O O O Hf Hf Hf O O O Hf O O O O O Hf O Hf O Hf O O O O Hf O O Hf O Hf Hf Hf O O Hf Hf O Hf O O O O O Hf O O O O O Hf Hf Hf O Hf O Hf O O O O O O Hf O O O O O Hf O Hf Y O Y O Y O O O O Y O O Y O Y O O O Gd Gd", "tags": "11101110100010000010101010011111000100001110011001001010010111100110010111211111121212222121212112221222111211222212111221212112221111222222112111111111111111111111", "positions_angstrom": [[9.465, 9.124, 12.961], [8.131, 1.009, 9.043], [1.933, 5.724, 9.434], [2.651, 1.291, 7.063], [8.584, 10.414, 13.256], [10.079, 8.458, 14.317], [4.324, 9.098, 12.302], [8.625, 1.405, 5.953], [6.392, 6.502, 12.111], [2.862, 2.906, 6.993], [1.826, 6.92, 8.346], [10.411, 3.842, 5.904], [5.93, 5.608, 16.587], [6.499, 3.457, 7.227], [7.624, 4.631, 7.271], [4.256, 3.054, 6.072], [7.015, 5.874, 6.447], [8.949, 10.359, 5.531], [5.945, 9.063, 11.93], [7.37, 8.236, 5.405], [0.202, 0.466, 10.952], [3.783, 0.12, 7.1], [2.063, 4.094, 9.516], [3.461, 9.398, 6.069], [7.047, 7.943, 11.582], [7.291, 8.768, 8.611], [8.755, 1.414, 7.597], [10.296, 4.438, 12.001], [0.392, 3.14, 12.83], [6.511, 3.198, 10.845], [0.295, 1.809, 11.875], [6.482, 5.922, 15.128], [2.096, 7.242, 5.2], [6.136, 8.044, 7.721], [7.091, 1.838, 5.467], [5.061, 6.418, 14.425], [9.135, 4.276, 6.816], [0.604, 6.722, 5.687], [6.324, 7.329, 6.258], [3.176, 3.6, 8.452], [2.784, 3.649, 10.914], [0.076, 9.6, 11.837], [7.377, 2.285, 9.764], [7.843, 4.937, 8.834], [9.776, 2.42, 5.322], [7.398, 7.986, 10.008], [1.724, 8.323, 9.184], [1.421, 3.504, 6.487], [3.222, 7.095, 7.523], [7.693, 3.893, 11.685], [3.409, 7.758, 6.045], [8.639, 8.682, 7.652], [4.905, 6.309, 12.796], [4.869, 7.239, 5.536], [3.916, 7.486, 12.401], [10.0, 7.893, 5.422], [8.78, 8.806, 6.004], [1.481, 0.291, 9.964], [7.026, 10.352, 8.859], [5.405, 4.285, 10.25], [4.304, 3.768, 11.369], [6.924, 4.459, 14.553], [0.654, 3.413, 9.302], [5.224, 0.85, 6.876], [3.758, 9.966, 8.561], [4.302, 4.822, 12.63], [4.068, 9.897, 13.638], [0.204, 5.249, 5.067], [0.657, 6.54, 7.305], [2.596, 9.63, 9.675], [5.748, 2.313, 6.355], [9.362, 0.669, 10.024], [5.44, 7.503, 18.278], [5.271, 2.208, 20.243], [7.375, 2.245, 23.851], [8.515, 7.912, 12.296], [9.571, 3.949, 19.779], [4.531, 4.031, 19.763], [4.185, 7.601, 19.859], [2.67, 7.506, 18.366], [0.104, 7.551, 17.717], [2.125, 5.75, 23.845], [9.638, 7.552, 19.52], [9.817, 2.248, 23.794], [7.969, 7.144, 17.493], [7.377, 5.744, 23.846], [2.118, 9.249, 23.848], [9.77, 7.501, 21.837], [8.522, 7.497, 23.424], [8.328, 9.064, 19.285], [5.935, 9.245, 22.324], [1.364, 2.7, 16.268], [8.522, 0.494, 23.426], [6.666, 1.119, 15.424], [7.048, 3.992, 22.034], [5.717, 5.798, 20.242], [0.507, 5.841, 20.099], [3.269, 0.496, 23.424], [4.521, 0.495, 21.839], [7.05, 0.493, 22.038], [1.52, 2.214, 18.269], [4.521, 7.494, 21.837], [3.269, 7.498, 23.421], [3.271, 3.997, 23.425], [9.341, 7.578, 16.009], [8.5, 9.446, 16.466], [2.565, 5.565, 16.538], [0.685, 5.75, 22.318], [6.737, 5.873, 18.5], [8.465, 5.662, 19.546], [5.935, 5.744, 22.323], [7.049, 7.496, 22.036], [4.521, 3.995, 21.841], [9.772, 0.496, 21.838], [5.67, 9.187, 20.263], [9.818, 5.749, 23.791], [1.866, 5.613, 18.494], [0.216, 4.16, 18.049], [2.872, 3.697, 18.643], [1.799, 7.5, 22.03], [1.8, 0.499, 22.032], [3.288, 5.73, 19.921], [5.934, 2.242, 22.324], [6.864, 9.057, 17.629], [0.682, 9.25, 22.318], [9.861, 5.613, 15.367], [4.66, 0.367, 19.671], [9.813, 9.25, 23.793], [0.686, 2.248, 22.32], [2.124, 2.249, 23.85], [8.447, 2.448, 19.509], [4.376, 2.462, 15.85], [0.567, 2.378, 20.105], [2.918, 9.45, 16.638], [4.56, 9.245, 23.791], [8.522, 3.993, 23.421], [4.566, 2.245, 23.798], [4.568, 5.749, 23.797], [7.37, 9.245, 23.856], [1.8, 3.998, 22.034], [0.439, 9.088, 20.058], [10.18, 3.781, 16.033], [9.772, 3.994, 21.835], [1.879, 9.501, 18.358], [6.399, 3.034, 16.381], [5.988, 4.002, 18.407], [8.631, 5.178, 13.327], [5.804, 0.23, 18.028], [2.978, 3.849, 15.21], [2.962, 0.906, 18.595], [3.442, 9.523, 11.031], [5.682, 8.806, 16.054], [7.704, 6.9, 14.785], [4.647, 0.222, 15.559], [9.775, 3.039, 14.08], [3.202, 9.365, 19.891], [9.388, 0.49, 19.64], [0.433, 0.475, 18.017], [9.272, 3.945, 10.022], [8.641, 2.771, 16.529], [1.801, 3.392, 13.518], [5.285, 2.469, 11.734], [8.691, 0.776, 15.202], [3.923, 7.494, 16.421]]}, "run_times": ["melt and quench of 2 cells with the learned potential PET-MAD, 64 runs (164 atoms): 2,762 to 4,802 s each on 4 vCPUs (AMD EPYC, Intel Xeon).", "r²SCAN relaxation in VASP, 128 runs (164 atoms): 996 to 7,577 s each on 16 vCPUs (AMD EPYC, Intel Xeon).", "HSE06 single point in VASP, 4 runs (164 atoms): 1,537 to 2,194 s each on 16 vCPUs (AMD EPYC, Intel Xeon)."]}